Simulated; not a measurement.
{"formula": "Al2GeSe", "space_group": "I-42d", "property": "self-trapping of a carrier as a small polaron", "of": {"carrier": "electron"}, "method": {"name": "r²SCAN supercell at one k-point, searched from several distortions in PBEsol, with the carrier's self-interaction avoided by taking its energy from an orbital of the distorted, neutral cell and its forces from a run with a twentieth of it", "program": "VASP 6.6.1, with our DFT code for the permittivities", "known_error": "In 34 cases in oxides and halides, of which only three were free holes, it agreed with measurement on whether a carrier traps itself."}, "notes": ["A starting distortion around a single atom was calculated for Al, and for no other element.", "The remaining notes are on the crystal's structure and ground state.", "The gap in r²SCAN is typically 20 to 30% too narrow, by our tests."], "structure": {"cell": {"a": 5.723, "c": 11.576}, "sites": [["Al", "8d", 0.2317, 0.25, 0.125], ["Ge", "4a", 0, 0, 0], ["Se", "4b", 0, 0, 0.5]], "relaxed_in": "r²SCAN", "starting_structure": "a calculated one from the Alexandria database"}, "values": {"trapping_energy_eV": 0.0}, "ground_state": {"method": "r²SCAN", "program": "our DFT code", "energy_above_hull_meV_per_atom": 13, "magnetic_order": "none"}, "notes_on_the_results": {"notes": ["The supercell has 48 atoms, and its images lie 10.7 Å apart. In that cell, at one mean-value k-point, away from Γ, VASP relaxed two starting distortions with PBEsol, in which none bound the electron, and then the likeliest of them with r²SCAN. In r²SCAN, at that k-point, the undistorted cell's lowest empty orbital is 52% on Al, 30% on Se and 18% on Ge, counting only what lies within spheres about the atoms, which would miss much of it if it is s-like.", "No self-trapped electron was found. From the likeliest starting structure it spread too far to count as localised in both functionals, even when the forces that it exerts on the atoms were artificially increased. So the trapping energy is given as 0. A large polaron, wider than the cell, isn't ruled out."]}, "run_times": {"this_property": ["Our DFT code, r²SCAN single point (8 atoms, 75 k-points): 6 s on 4 vCPUs (AMD EPYC).", "Our DFT code, r²SCAN DFPT Γ-point phonons, permittivity and Born charges with their ground state (8 atoms, 75 k-points, further k-points of its own for the field's response): 32 s on 16 vCPUs (AMD EPYC)."]}}